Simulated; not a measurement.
{"formula": "GaAlSb2", "space_group": "R3m", "property": "lattice thermal conductivity", "of": {"temperature_K": 300}, "method": {"name": "the phonons' Boltzmann equation with three-phonon, four-phonon and isotope scattering, and wave-like tunnelling between branches, on forces from r²SCAN+rVV10", "program": "The DFT code, phono3py 4.13 and FourPhonon 1.3, with our own scripts for the force constants", "known_error": "In our test of r²SCAN near 300 K on 44 crystals that are bonded in three dimensions, it lay typically 13% above single crystals' measured values and 50% above polycrystals', and one in ten was off by a factor of 2."}, "notes": ["Ga and Al are ordered here on sites with like surroundings, over which a real sample may mix them at random. The conductivity is the ordered model's. Scattering by disorder is left out, so the disordered alloy's may be several times lower, above all where it mixes unlike masses.", "The conductivity is a mean over directions, for the perfect lattice as it is at 0 K, whether or not that survives to this temperature.", "The force constants were fitted to the forces in 150 randomly displaced supercells, with Born charges found by perturbation theory with r²SCAN.", "The strongest bonds set the cubic forces' share, which says little of a loosely held atom.", "The carriers' medians are weighted by the heat that each mode carries, and that of the free path needn't be the product of the other two. These medians follow whichever modes still carry the heat, so more scattering can raise them.", "Branches are counted from the lowest at each wavevector.", "The phonons' mesh has 3,249 wavevectors, and a listed mode's share of the heat is that of all its equivalent wavevectors together. The modes nearest Γ also stand for the longer waves that the mesh misses, so their shares, and those of the lowest frequencies, depend on the mesh. The four-phonon rates are sampled at random, so the lifetime and share of a mode that is scattered mostly that way can be far off.", "The grains' walls are taken to scatter every phonon.", "Wavevectors q are in the reciprocal axes of the conventional cell.", "The values leave out spin–orbit coupling.", "The remaining notes are on the crystal's structure and ground state.", "Without spin–orbit coupling, a narrow gap in r²SCAN+rVV10 of a compound of Sb, Te, Hg or Tl can be too wide as well as too narrow.", "With spin–orbit coupling a gap in r²SCAN+rVV10 is usually too narrow, so it needn't be nearer the real one than the gap without."], "structure": {"cell": {"a": 4.338, "c": 21.234}, "sites": [["Ga", "3a", 0, 0, 0], ["Al", "3a", 0, 0, 0.4997], ["Sb", "3a", 0, 0, 0.1246], ["Sb", "3a", 0, 0, 0.6253]], "relaxed_in": "r²SCAN+rVV10", "starting_structure": "a calculated one from the Materials Project"}, "values": {"conductivity_W_per_m_K": 40, "conductivity_by_axis_W_per_m_K": {"a": 41, "b": 41, "c": 38}, "isotopically_pure_conductivity_W_per_m_K": 41, "conductivity_in_100_nm_grains_W_per_m_K": 11, "lattice_thermal_diffusivity_mm2_per_s": 30, "isochoric_heat_capacity_MJ_per_m3_K": 1.34, "heat_carriers": {"median_free_path_nm": 850, "median_speed_km_per_s": 2.4, "median_lifetime_ps": 340, "percent_of_heat_capacity_that_carries_half_the_heat": 0.94}, "frequency_below_which_heat_is_carried_cm-1": {"50%": 38, "90%": 84}, "percent_of_heat_by_frequency_cm-1": {"0 to 20": 8, "20 to 40": 44, "40 to 60": 26, "60 to 80": 10, "80 to 100": 7, "100 to 120": 3, "over 120": 3}, "percent_of_heat_by_branch": {"1": 27, "2": 32, "3": 23, "4": 7, "5": 9, "6": 1, "7 to 12": 1}, "modes_that_carry_the_most_heat": [{"branch": 3, "at": "q = (1/19, 0, 1/3)", "equivalent_wavevectors": 6, "frequency_cm-1": 30, "speed_km_per_s": 4.2, "lifetime_ps": 760, "percent_of_heat": 3.5}, {"branch": 3, "at": "q = (1/19, 0, 0)", "equivalent_wavevectors": 6, "frequency_cm-1": 22, "speed_km_per_s": 4.7, "lifetime_ps": 560, "percent_of_heat": 3.3}, {"branch": 3, "at": "q = (0, 1/19, 1/3)", "equivalent_wavevectors": 6, "frequency_cm-1": 32, "speed_km_per_s": 4.3, "lifetime_ps": 610, "percent_of_heat": 3.0}, {"branch": 3, "at": "q = (0, 0, 1/3)", "equivalent_wavevectors": 2, "frequency_cm-1": 25, "speed_km_per_s": 4.7, "lifetime_ps": 880, "percent_of_heat": 2.3}, {"branch": 3, "at": "q = (1/19, 1/19, 0)", "equivalent_wavevectors": 6, "frequency_cm-1": 36, "speed_km_per_s": 4.2, "lifetime_ps": 560, "percent_of_heat": 2.1}, {"branch": 3, "at": "q = (1/19, 1/19, 1/3)", "equivalent_wavevectors": 12, "frequency_cm-1": 42, "speed_km_per_s": 4.1, "lifetime_ps": 280, "percent_of_heat": 1.9}, {"branch": 2, "at": "q = (2/19, 1/19, 0)", "equivalent_wavevectors": 12, "frequency_cm-1": 34, "speed_km_per_s": 2.7, "lifetime_ps": 680, "percent_of_heat": 1.9}, {"branch": 1, "at": "q = (1/19, 0, 0)", "equivalent_wavevectors": 6, "frequency_cm-1": 11, "speed_km_per_s": 2.5, "lifetime_ps": 960, "percent_of_heat": 1.6}], "heat_capacity_weighted_anharmonic_linewidth_percent_of_frequency": 0.39, "cubic_forces_at_classical_thermal_displacements_percent_of_harmonic": 17, "four_phonon_percent_of_heat_carrying_phonons_scattering": 19, "tunnelling_percent_of_conductivity": 0}, "ground_state": {"method": "r²SCAN+rVV10", "program": "dft", "energy_above_hull_meV_per_atom": 3, "magnetic_order": "none"}, "notes_on_the_results": {"notes": ["The conductivity would be 28% higher without four-phonon scattering, and 1% higher in the relaxation-time approximation.", "Our own correction for the longest sound waves, which phono3py's mesh samples poorly, gives 9% of the conductivity.", "A separate calculation of its harmonic spectrum, by frozen waves, found no imaginary mode at its own wavevectors."]}, "run_times": {"this_property": ["Drawing of randomly displaced supercells: 1 s on 4 vCPUs (AMD EPYC).", "r²SCAN+rVV10 single point, 78 runs: from 5 s (24 atoms, 12 k-points) to 14 s (32 atoms, 18 k-points) on 16 vCPUs (AMD EPYC), summing to 11 min.", "r²SCAN+rVV10 single point, 76 runs: from 8 s (16 atoms, 2×2×2 k-mesh) to 24 s (28 atoms, 8 k-points) on 4 vCPUs, summing to 20 min.", "r²SCAN DFPT permittivity and Born charges with their ground state (4 atoms, 392 k-points, 392-point k-mesh for the density and further k-points of its own for the field's response): 36 s on 16 vCPUs (AMD EPYC).", "phono3py and FourPhonon, phonon Boltzmann transport with three-phonon scattering and randomly sampled four-phonon processes, after a fit of force constants to given forces (4 atoms, 3,249 three-phonon q-points): 2.6 min on 16 vCPUs (AMD EPYC).", "Together these used 5.2 vCPU-hours."]}}